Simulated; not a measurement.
{"formula": "Na3RaAs2", "space_group": "Immm", "property": "refractive index and optical absorption", "method": {"name": "r²SCAN+rVV10 by independent particles, moved to HSE06's gap, without excitons, local fields, phonons or spin–orbit coupling", "program": "dft", "known_error": "In our tests on 54 crystals with direct gaps over 1.2 eV, it missed the refractive index measured below the gap by 3% on average, while Abbe numbers were about a quarter too high, and absorption near the edge was often only half the measured."}, "notes": ["Local fields, which are strong in a molecule or a molecular ion, would lower the index most along its bonds, and can halve the birefringence.", "The onsets share the error of HSE06's gap. In our tests on 150 semiconductors to which it gave 1 to 4 eV, HSE06 missed the measured gap by 0.3 eV on average, and was up to about 1 eV too narrow in ionic ones.", "Coordinates of k are in the reciprocal axes of the conventional cell.", "The remaining notes are on the crystal's structure and ground state.", "Nearly all the compounds of Ra from which the hull is built are copies of like elements' compounds, so a missing competing phase is likelier than usual.", "The gap in r²SCAN+rVV10 is typically 20 to 30% too narrow, by our tests."], "caution": "Some of these results are doubtful; see the notes after them.", "values": {"refractive_index_at_long_wavelengths": 2.82, "electronic_permittivity": 7.94, "refractive_index_at_589_nm": 3.35, "refractive_index_at_589_nm_by_polarisation": {"along a": 3.46, "along b": 3.59, "along c": 2.97}, "birefringence_at_long_wavelengths": 0.182, "birefringence_at_589_nm": 0.618, "abbe_number": null, "onset_of_direct_absorption_at_1_per_μm_eV": 1.39, "onset_above_band_gap_eV": 0.09, "onset_of_direct_absorption_at_10_per_μm_eV": 1.77, "direct_absorption_at_589_nm_per_μm": 16, "efficiency_of_an_ideal_solar_cell_0.5_μm_thick_by_direct_absorption_percent": 30.6}, "structure": {"cell": {"a": 4.839, "b": 8.993, "c": 15.418}, "sites": [["Na", "4g", 0, 0.34, 0], ["Na", "8l", 0, 0.1831, 0.341], ["Ra", "4i", 0, 0, 0.1391], ["As", "4h", 0, 0.3612, 0.5], ["As", "4j", 0.5, 0, 0.3124]], "relaxed_in": "r²SCAN+rVV10", "starting_structure": "a guess, made by putting other elements into another crystal's structure, with its cell estimated from like compounds, by learned potentials and a fit to DFT's volumes"}, "ground_state": {"method": "r²SCAN+rVV10", "program": "dft", "energy_above_hull_meV_per_atom": 40, "magnetic_order": "none"}, "notes_on_the_results": {"notes": ["Every transition is moved up by 0.23 eV, which makes the least direct gap 1.35 eV, as in HSE06. The band gap in HSE06 is 1.30 eV, and without phonons nothing is absorbed between the two.", "The transition across r²SCAN+rVV10's least direct gap, at a point near k = (0, 0.29, 0), is weak: its Kane energy 2|p|²/m is 0.80 eV, as a mean over polarisations (2.4 along a, 0.00 along b and 0.00 along c). The first transition at that point whose mean Kane energy is 1 eV or more lies 0.04 eV higher.", "Some polarisation reaches 1 per μm at 1.36 eV, and at 1.64 eV all of them do, a spread of 0.28 eV. By axis, it is first reached at 1.36 eV along a, 1.64 eV along b and 1.39 eV along c.", "Up to 8 eV, the mean ε₂, smoothed by 0.1 eV, has peaks of 6.8 at 2.6 eV, 9.9 at 3.3 eV and 9.9 at 4.1 eV.", "Light of 589 nm lies above the direct gap, so the index there is the real part of a complex one, which we haven't tested and which can change fast with the wavelength. The mean index doesn't rise from 656 nm to 486, where it is 3.29 and 3.23, so it has no Abbe number.", "Sunlight (AM1.5G) offers 35.9 mA/cm² above the band gap of 1.30 eV, of which a film 500 nm thick on a mirror, with no reflection at its front, absorbs 33.2 by direct transitions. With only the radiative loss of a perfect absorber with that gap, a film's efficiency would be 30.6%.", "Spin–orbit coupling, which is left out, narrows the least direct gap by 0.10 eV, and may move the onsets by as much."]}, "run_times": {"this_property": ["HSE06 single point with band energies (12 atoms, 48 k-points, bands at 5 k-points): 33 s on 32 vCPUs (Intel Xeon).", "r²SCAN+rVV10 single point with independent-particle optics, 2 runs (12 atoms, 48 k-points): 67 s (1 k-point for the optics, 29 empty bands) and 12 min (70 empty bands, k·p interpolation between the k-points) on 4 vCPUs (Intel Xeon).", "Together these used 71 vCPU-minutes."]}}